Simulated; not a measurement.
{"formula": "BaLaRh2Sb2", "space_group": "P-3m1", "property": "Bader charges", "method": {"name": "r²SCAN+rVV10, with Bader's analysis of the density", "program": "our DFT code", "known_error": "In our tests on over 100 crystals, our DFT code's and VASP's mean charges of an element differed by 0.01 e in the median, and by about 0.3 e at most, in perchlorates, where our DFT code's match a calculation with all the electrons."}, "notes": ["A Bader charge is not an oxidation state: in a salt it's usually smaller, and in an alloy it also counts how the atoms share the space.", "Our own script averages the atoms' charges, and gives any maximum of the density on a bond between two like atoms of a non-metal or metalloid to those atoms.", "Electrons between the atoms, as in an electride, count as an atom's unless the density has a maximum there.", "The values leave out spin–orbit coupling."], "caution": "The crystal's structure or ground state is in some doubt; see the notes after the results.", "values": {"mean_charges_e": {"Ba": 1.27, "La": 1.6, "Rh": -0.93, "Sb": -0.51}, "mean_basin_volumes_Å3": {"Ba": 27.8, "La": 22.2, "Rh": 25.7, "Sb": 29.8}}, "structure": {"cell": {"a": 4.492, "c": 9.211}, "sites": [["Ba", "1a", 0, 0, 0], ["La", "1b", 0, 0, 0.5], ["Rh", "2d", "1/3", "2/3", 0.2804], ["Sb", "2d", "1/3", "2/3", 0.7365]], "relaxed_in": "r²SCAN+rVV10", "starting_structure": "a calculated one from the Alexandria database"}, "ground_state": {"method": "r²SCAN+rVV10", "program": "our DFT code", "energy_above_hull_meV_per_atom": 95, "magnetic_order": "antiferromagnetic"}, "notes_on_the_results": {"notes": ["The remaining notes are on the crystal's structure and ground state.", "DFT often gives a metal weak moments that the real one lacks, so this one's may not be real."]}, "run_times": {"this_property": ["Our DFT code, r²SCAN+rVV10 single point with Bader charges (12 atoms, 288 k-points, spin-polarised): 30 s on 16 vCPUs (AMD EPYC)."]}}